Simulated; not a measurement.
{"formula": "Cs4EuMg3F12", "space_group": "R-3m", "property": "refractive index and optical absorption", "method": {"name": "r²SCAN by independent particles, moved to HSE06's gap, without excitons, local fields, phonons or spin–orbit coupling", "program": "dft", "known_error": "We have no test on magnets, and in our tests on 54 other crystals with direct gaps over 1.2 eV, it missed the refractive index measured below the gap by 3% on average."}, "notes": ["The onsets share the error of HSE06's gap. In our tests on three rock-salt chalcogenides of divalent europium, HSE06's gap was 1 to 1.5 eV narrower than the measured one, and we have no test on its other compounds.", "The remaining notes are on the crystal's structure and ground state.", "r²SCAN can make the volume of a compound of divalent Eu 5% too small.", "r²SCAN puts europium's filled 4f states too high, so the real gap may be much wider than r²SCAN's.", "r²SCAN can choose the wrong magnetic order, or give one to a crystal that really has none."], "caution": "Some of these results are doubtful; see the notes after them.", "values": {"refractive_index_at_long_wavelengths": 1.48, "electronic_permittivity": 2.2, "refractive_index_at_589_nm": 1.49, "birefringence_at_long_wavelengths": 0.001, "birefringence_at_589_nm": 0.0, "abbe_number": 60, "onset_of_direct_absorption_at_1_per_μm_eV": 4.3, "onset_above_band_gap_eV": 1.2, "onset_of_direct_absorption_at_10_per_μm_eV": 4.56, "direct_absorption_at_589_nm_per_μm": 0, "efficiency_of_an_ideal_solar_cell_0.5_μm_thick_by_direct_absorption_percent": 0.1}, "structure": {"cell": {"a": 6.328, "c": 30.475}, "sites": [["Cs", "6c", 0, 0, 0.1321], ["Cs", "6c", 0, 0, 0.2822], ["Eu", "3a", 0, 0, 0], ["Mg", "3b", 0, 0, 0.5], ["Mg", "6c", 0, 0, 0.4113], ["F", "18h", 0.1371, 0.8629, 0.4575], ["F", "18h", 0.1522, 0.8478, 0.622]], "relaxed_in": "r²SCAN", "starting_structure": "a guess, made by putting other elements into another crystal's structure, and relaxing or resizing it with learned potentials"}, "ground_state": {"method": "r²SCAN", "program": "dft", "energy_above_hull_meV_per_atom": 0, "magnetic_order": "ferromagnetic", "kind_of_order_is_decided_in_this_method": false}, "notes_on_the_results": {"notes": ["Every transition is moved up by 2.09 eV, which makes the least direct gap 3.11 eV, as in HSE06. That is also its band gap, to within 0.02 eV.", "The transition across r²SCAN's least direct gap, at Γ, is forbidden or nearly so: its Kane energy 2|p|²/m is under 0.01 eV. No transition at that point up to 3.0 eV higher has a mean Kane energy of 1 eV.", "Direct absorption that is under 1 per μm, but can still matter in a thick piece, begins at the least direct gap of 3.11 eV.", "Some polarisation reaches 1 per μm at 4.26 eV, and at 4.35 eV all of them do, a spread of 0.09 eV. By axis, it is first reached at 4.35 eV across c and 4.26 eV along c.", "Up to 10 eV, the mean ε₂, smoothed by 0.1 eV, has peaks of 0.67 at 4.6 eV and 0.22 at 8.4 eV.", "Sunlight (AM1.5G) offers 1.3 mA/cm² above the band gap of 3.10 eV, of which a film 500 nm thick on a mirror, with no reflection at its front, absorbs 0.0. With only the radiative loss of a perfect absorber with that gap, a film's efficiency would be 0.1%. That is as uncertain as the absorption near the edge.", "The shift exceeds the gap that it corrects, so the strength of the absorption near the edge is uncertain. Where that absorption is strong, the index is uncertain too, even at long wavelengths. In a magnet one shift for all transitions is crude, and those within an ion's own shell, which colour many such crystals, are missing. r²SCAN misplaces the f levels of Eu, so the transitions from or to them are unreliable.", "The remaining notes are on the crystal's structure and ground state.", "The magnetic order is undecided, since the lowest states are too close to rank with confidence.", "The gap depends on the order: in r²SCAN and on the same k-points, another state, with opposed spins and no net moment, has a gap that is 0.05 eV wider."]}, "run_times": {"this_property": ["HSE06 single point with band energies (20 atoms, 25 k-points, bands at 4 k-points, spin-polarised): 31 s on 16 vCPUs (AMD EPYC).", "r²SCAN single point with independent-particle optics (20 atoms, 196 k-points, 170 bands, k·p interpolation between the k-points, spin-polarised): 62 s on 16 vCPUs (Intel Xeon).", "r²SCAN single point with independent-particle optics (20 atoms, 196 k-points, 1 k-point for the optics, 40 empty bands, spin-polarised): 61 s on 16 vCPUs (Intel Xeon).", "Together these used 41 vCPU-minutes."]}}